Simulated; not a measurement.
{"formula": "Sc4O4S3", "space_group": "Amm2", "property": "effective masses", "method": {"name": "r²SCAN without spin–orbit coupling or phonons, as the bare bands' conductivity masses, averaged over each edge's carriers at 300 K", "program": "The DFT code and BoltzTraP2 26.3.1", "known_error": "In our tests against HSE06 with spin–orbit coupling, r²SCAN's mean masses were 8% off for the electrons of 12 semiconductors and 13% off for the holes of nine, which were mostly too light."}, "notes": ["A carrier's mass is the harmonic mean over directions.", "The distance to the next band is the least at one k-point, among the states within 0.1 eV of the edge.", "Coordinates of k are in the reciprocal axes of the conventional cell.", "The remaining notes are on the crystal's structure and ground state.", "The gap in r²SCAN is typically 20 to 30% too narrow, by our tests."], "structure": {"cell": {"a": 7.825, "b": 3.513, "c": 11.323}, "sites": [["Sc", "2a", 0, 0, 0], ["Sc", "2b", 0.5, 0, 0.0134], ["Sc", "4c", 0.2381, 0, 0.677], ["O", "2a", 0, 0, 0.5928], ["O", "2b", 0.5, 0, 0.6139], ["O", "4c", 0.2459, 0, 0.0767], ["S", "2a", 0, 0, 0.3191], ["S", "4c", 0.3642, 0, 0.3436]], "relaxed_in": "r²SCAN", "starting_structure": "a calculated one from the Alexandria database"}, "values": {"electron_mass_mₑ": 0.4, "electron_masses_by_direction_mₑ": {"along a": 0.14, "along b": 2.1, "along c": 42}, "electron_density_of_states_mass_mₑ": 2.1, "effective_density_of_conduction_states_at_300_K_per_cm3": 7.4e+19, "conduction_bottom_at": "zone-boundary point k = (0.5, 0, 1)", "distance_to_the_next_conduction_band_eV": 0.51, "hole_mass_mₑ": 0.71, "hole_masses_by_direction_mₑ": {"along b": 0.35, "along a": 1.1, "along c": 2.3}, "hole_density_of_states_mass_mₑ": 0.92, "effective_density_of_valence_states_at_300_K_per_cm3": 2.2e+19, "valence_top_at": "zone-boundary point k = (0.5, 0, 0)", "distance_to_the_next_valence_band_eV": 0.78}, "ground_state": {"method": "r²SCAN", "program": "dft", "energy_above_hull_meV_per_atom": 52, "magnetic_order": "none"}, "notes_on_the_results": {"notes": ["The conduction band comes within 0.02 eV of its bottom at the zone-boundary point k = (0.5, 0, 0) too."]}, "run_times": {"this_property": ["r²SCAN single point with band energies, 2 runs (11 atoms, 81 k-points): 13 s (bands at 19 k-points) and 18 s (bands at 81 k-points) on 4 vCPUs (AMD EPYC).", "r²SCAN single point with band energies, 4 runs (11 atoms, 81 k-points): from 10 s (bands at 279 k-points) to 14 s (bands at 320 k-points) on 16 vCPUs (AMD EPYC), summing to 45 s.", "BoltzTraP2, band interpolation and Boltzmann transport (11 atoms, 3 bands, 600 irreducible k-points): 41 s on 4 vCPUs (AMD EPYC).", "Together these used 17 vCPU-minutes."]}}